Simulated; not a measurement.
{"formula": "Ca2Au5Zn5", "space_group": "Pmmm", "property": "Mössbauer parameters", "of": {"nucleus": "197Au"}, "method": {"name": "r²SCAN", "program": "dft", "known_error": "Those of linear gold(I) were 11 to 38% too small, and those of square-planar gold(III) up to 1.9 mm/s off, most of all where the measured one is near zero."}, "notes": ["Spin–orbit coupling is left out, which can move the gradients at and beside Au. In our tests it moved some heavy elements' by next to nothing, and Bi's in Bi₂Se₃ by over half.", "Where the asymmetry is near 1, the signs and Vzz's axis say little.", "The line was fitted to shifts from −1.47 to +2.45 mm/s, so one outside that range may be further off."], "structure": {"cell": {"a": 4.4, "b": 5.325, "c": 9.563}, "sites": [["Ca", "1a", 0, 0, 0], ["Ca", "1g", 0, 0.5, 0.5], ["Au", "1d", 0.5, 0, 0.5], ["Au", "2q", 0, 0, 0.3158], ["Au", "2r", 0, 0.5, 0.1654], ["Zn", "1f", 0.5, 0.5, 0], ["Zn", "4v", 0.5, 0.2516, 0.2492]], "relaxed_in": "r²SCAN", "starting_structure": "a calculated one from the Alexandria database"}, "values": {"sites": {"Au1": {"isomer_shift_mm_per_s": null, "quadrupole_splitting_mm_per_s": 2.44, "Vzz_1e21_V_per_m2": 23.0, "asymmetry": 0.08, "Vzz_axis": "along b"}, "Au2": {"isomer_shift_mm_per_s": null, "quadrupole_splitting_mm_per_s": -1.49, "Vzz_1e21_V_per_m2": -12.6, "asymmetry": 0.88, "Vzz_axis": "along a"}, "Au3": {"isomer_shift_mm_per_s": null, "quadrupole_splitting_mm_per_s": -0.9, "Vzz_1e21_V_per_m2": -8.44, "asymmetry": 0.21, "Vzz_axis": "along a"}}}, "ground_state": {"method": "r²SCAN", "program": "dft", "energy_above_hull_meV_per_atom": 17, "magnetic_order": "none"}, "notes_on_the_results": {"notes": ["The parameters are for atoms at rest. Velocities are for the γ ray of 77.3 keV. The splitting has the sign of eQVzz, for the ground level's tabulated quadrupole moment Q of +547 mb (Stone, IAEA, INDC(NDS)-0833, 2021). A site's number counts its element's sites in the structure's order.", "At Au1 the isomer shift comes out as +2.49 mm/s.", "At Au2 the isomer shift comes out as +2.91 mm/s.", "At Au3 the isomer shift comes out as +3.20 mm/s.", "By Löwdin's projections in the DFT code, Au1's d orbitals hold 9.76 electrons, and dxy + dx²−y² − (dxz + dyz)/2 − dz² is −0.02, with z along the axis of Vzz; Au2's d orbitals hold 9.74 electrons, and dxy + dx²−y² − (dxz + dyz)/2 − dz² is +0.03, with z along the axis of Vzz; Au3's d orbitals hold 9.74 electrons, and dxy + dx²−y² − (dxz + dyz)/2 − dz² is +0.02, with z along the axis of Vzz. These counts move charge from anions to cations, so they compare only between sites with like neighbours, and to about 0.03 electron. A positive imbalance makes Vzz more positive, but uneven p orbitals, which aren't counted, often outweigh it.", "The isomer shift is against a source in Pt, from the density at the nucleus by a straight line that is fitted to the measured shifts of 12 sites. It misses those by nearly a fifth of their range, so the shift isn't given as a value."]}, "run_times": {"this_property": ["r²SCAN single point with electric field gradients (12 atoms, 810 k-points): 2.4 min on 4 vCPUs (Intel Xeon).", "r²SCAN single point with electric field gradients on a coarser k-mesh as a check (12 atoms, 392 k-points): 65 s on 4 vCPUs (Intel Xeon).", "r²SCAN single point (12 atoms, 392 k-points): 59 s on 4 vCPUs (AMD EPYC).", "Together these used 18 vCPU-minutes."]}}